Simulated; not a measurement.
{"formula": "TaCoSi", "space_group": "P2_1/m", "property": "band gap", "method": {"name": "HSE06, without phonons or spin–orbit coupling", "program": "dft", "known_error": "In our tests HSE06 closed several narrow gaps, of up to 0.3 eV, and an optical one of 0.75 eV. A zero can also be false where the real crystal has a lower symmetry."}, "notes": ["The remaining notes are on the crystal's structure and ground state.", "r²SCAN puts the magnetic metals Cr, Fe and Co too low in energy beside many of their compounds, so one that has been made can seem unstable, most of all where that element is among its competing phases."], "caution": "The crystal's structure or ground state is in some doubt; see the notes after the results.", "values": {"band_gap_eV": 0.0, "band_gap_with_spin_orbit_eV": null}, "structure": {"cell": {"a": 6.14, "b": 3.646, "c": 10.516, "beta": 90.08}, "sites": [["Ta", "2e", 0.0146, 0.25, 0.2044], ["Ta", "2e", 0.5202, 0.25, 0.1209], ["Ta", "2e", 0.6534, 0.25, 0.4252], ["Co", "2e", 0.0091, 0.25, 0.5911], ["Co", "2e", 0.1417, 0.25, 0.9577], ["Co", "2e", 0.6448, 0.25, 0.7065], ["Si", "2e", 0.2251, 0.25, 0.4124], ["Si", "2e", 0.276, 0.25, 0.7479], ["Si", "2e", 0.7716, 0.25, 0.9218]], "relaxed_in": "r²SCAN", "starting_structure": "a calculated one from the Alexandria database"}, "ground_state": {"method": "r²SCAN", "program": "dft", "energy_above_hull_meV_per_atom": 43, "band_gap_eV": 0.0, "band_gap_with_spin_orbit_eV": 0.0, "magnetic_order": "none"}, "notes_on_the_results": {"notes": ["HSE06 with spin–orbit coupling wasn't run, since so plain a metal would have no gap with it either.", "The remaining notes are on the crystal's structure and ground state.", "The crystal lies 43 meV per atom above another structure of this formula, one from the Materials Project in space group Pnma."]}, "run_times": {"this_property": ["HSE06 single point with band energies (18 atoms, 72 k-points, bands at 9 k-points): 32 s on 16 vCPUs (AMD EPYC)."]}}